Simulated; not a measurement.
{"formula": "CaCO3", "space_group": "R-3c", "property": "the electronic and static permittivities, Born charges and optical vibrations at Γ", "method": {"name": "the dielectric response, starting from the crystal as relaxed in LDA", "program": "our DFT code", "run_in": "LDA", "as_run": ["Our DFT code calculated the response to a field and the vibrations at Γ by perturbation theory in LDA, for the relaxed crystal."], "by_quantity": ["birefringence: LDA, of the electrons alone, at long wavelengths; in size", "refractive index: LDA, of the electrons alone, at long wavelengths"], "in_general": "Perturbation theory gives the electronic permittivity and, except in most magnets, the Born charges. Where it can't take the ground state's functional, another stands in. Harmonic vibrations give the ions' part. Against measurements, r²SCAN's electronic permittivity was typically 5% off (HSE06's 2%), at worst 31% high or 66% low, and the top frequency 3%. Across 120 crystals, r²SCAN's static permittivity was typically 4% off below 20, and 21% above. Our DFT code gives the electrons' response and force constants. A repeat uses VASP. Our own scripts take slopes where runs give only forces or Berry phases, impose symmetry and sum rules, find the modes, and apply Gonze and Lee's formulas."}, "notes": ["Our DFT code calculated the response to a field and the vibrations at Γ by perturbation theory in LDA, for the relaxed crystal."], "values": {"electronic_permittivity": 2.86, "static_permittivity": 9.0, "refractive_index": 1.691, "birefringence": 0.194, "lowest_optical_vibration_at_Γ_in_cm⁻¹": 89, "highest_vibration_at_Γ_without_the_longitudinal_shift_in_cm⁻¹": 1460, "highest_vibration_at_Γ_with_the_longitudinal_shift_in_cm⁻¹": 1573}, "structure": {"cell": {"a": 4.947, "c": 16.427}, "sites": [["Ca", "6b", 0, 0, 0], ["C", "6a", 0, 0, 0.25], ["O", "18e", 0.259, 0, 0.25]], "relaxed_in": "LDA", "starting_structure": "a measured one from the Crystallography Open Database"}, "notes_on_the_results": {"notes": ["Electronic permittivity ε∞, with the ions held: 3.07 in the plane of a and b and 2.43 along c, with a mean of 2.86. Well below the gap and above the vibrations, the mean gives a refractive index of 1.691, and the birefringence is 0.194, with the lower index for a field along c.", "Born charges in e, as means over directions: Ca +2.50, C +2.30 (principal values +0.33, +3.29 and +3.29), O −1.60 (principal values −2.63, −1.37 and −0.80).", "Static permittivity, with the ions free and the cell held: 9.30 in the plane of a and b and 8.36 along c, with a mean of 8.99. Of the 6.13 that the ions add to the mean, 1.78 comes from the vibration at 97 cm⁻¹ (kinetic energy 72% O and 27% Ca), 1.39 from that at 89 cm⁻¹ (80% O and 18% Ca) and 1.29 from that at 313 cm⁻¹ (51% O and 44% Ca). The polar vibrations' mean frequency, weighted by what each adds and taken over inverse squares, is 124 cm⁻¹.", "Optical vibrations at Γ, without the longitudinal shift, run from 89 to 1460 cm⁻¹, and number 27. The lowest one's kinetic energy is 80% O and 18% Ca, and the highest one's 73% C and 27% O. With the field that a long polar wave brings, the highest frequency in any direction is 1573 cm⁻¹."]}, "run_times": {"this_calculation": ["Our DFT code, LDA DFPT Γ-point phonons, permittivity and Born charges with their ground state (10 atoms, 108 k-points): 48 s on 4 vCPUs (AMD EPYC)."]}}